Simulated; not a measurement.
{"subject": "Diffusion of one Mn adatom on bare cubic TaN(100), distorted", "series": ["Adatoms on bare cubic TaN(100), distorted, in which the adatom changes", "Mn adatoms on bare faces of compounds and semiconductors, in which the substrate changes"], "substrate": "The cell has Ta₄₈N₄₈ and one adatom, in 12.41 × 12.41 Å at 90°, and is 20.4 Å high. The slab was cut from the bulk crystal, with 3 atomic layers. The lowest is held at the bulk's places. The best arrangements from annealing with the learned potential PET-MAD-S were at most 0.01 eV lower in DFT. Its lattice constants are r²SCAN+rVV10's. Real cubic TaN has vacancies. This perfect, thin slab distorts, which in r²SCAN+rVV10 lifts one top N in four and lowers the energy by about 0.17 eV for each top Ta. That pattern is this cell's, not a measured one, and another functional or an adsorbate can change it. The clean slab was relaxed in each semilocal method, also from one random shake, which found nothing lower by over 0.02 eV.", "method": {"rev-vdW-DF2": "Plane-wave PAW in the DFT code, with a cutoff of 510 eV (the middle of a smooth one), 3 × 3 k-points centred on Γ, Gaussian smearing of 0.15 eV extrapolated to zero, and a dipole correction. Spin is collinear, with a free moment. Each site and saddle is converged to 0.03 eV/Å on DFT's own forces, and each saddle's DFT curvature along its path is negative or nearly zero, unless a doubt says otherwise. Forces had an SCF tolerance of 1e-6 eV an atom, which is looser than the default. Each energy had the default, and the program's search for lower electronic states. In a magnetic slab that search keeps the order of the slab's moments.", "r²SCAN+rVV10": "Converged in the same way in the same cell, with a cutoff of 510 eV. rev-vdW-DF2's points didn't give its barriers, so it had a search of its own, from those paths.", "RPBE": "Converged in the same way in the same cell, with a cutoff of 510 eV. rev-vdW-DF2's points didn't give its barriers, so it had a search of its own, from those paths.", "search": "The learned potential PET-OMat-S v1.0.0, corrected to this case's 124 rev-vdW-DF2 points, proposed the structures. From 21 unlike places it found 8 sites and traced 14 paths between sites. Exchange with the surface's atoms isn't covered. Every energy here is DFT's, but which sites a saddle joins, and the stability of each point in other directions, rest on that corrected potential.", "left_out": "The energies have no zero-point or thermal part, and no spin–orbit coupling. The cell is neutral, and the surface has no defects but those named."}, "known_errors": ["Against 87 measured barriers on flat faces, mostly of metals, r²SCAN+rVV10's median error is 26% (0.08 eV), more often too high than too low, which misses our mark of 20%. Between cases that share an adatom or a substrate and differ by over 0.1 eV, it has the right order in 169 of 186 pairs, with a mean error of 47% of the mean difference. The measurements have errors too, and those of different laboratories sometimes differ severalfold. Only 9 of them aren't on metals (Ge(001), Si(001), TiO2(110), graphene), and there the median error is 31% (0.09 eV), or 26% in PBEsol.", "Against 26 measured adsorption energies of metal atoms, nearly all on metals, r²SCAN+rVV10's median error is 26% (0.53 eV; always guessing the measured median gives 15%), and it binds too strongly in 21. That misses our mark of 10%.", "A harder search from other starts, begun on another potential, was made for 19 random cases of this sort (4 slower ones, on the less symmetric faces above all, had not ended, and may do worse). It changed 1 of 18 barriers by over 0.03 eV (+0.12 eV), and 3 more had a value in only one of the searches. Rearranged structures are only met by chance, and it met one over 0.1 eV below the usual search's lowest in 4 of those cases. In one its lowest site was 0.1 eV (3%) lower.", "Thicker or wider slabs of this sort weren't tried with an adatom."], "meanings": "An adsorption energy is from the clean slab and the free atom, and is negative where the atom binds. A barrier for hopping is the highest saddle on the lowest route that was found from the adatom's lowest site to a copy of it, less that site's energy. A structure counts as rearranged, and not as a site, if an atom of the slab has left its place, or if the adatom lies over 2 Å below where it would touch the slab from above (by covalent radii).", "doubts": ["Some of these results are doubtful; see the notes after them."], "energies_eV": {"barrier for hopping, in the easiest direction": {"rev-vdW-DF2": 0.396, "r²SCAN+rVV10": 0.314, "RPBE": 0.3}, "barrier for hopping, in any other direction": {"rev-vdW-DF2": 0.437, "r²SCAN+rVV10": 0.37, "RPBE": 0.337}, "adsorption energy": {"rev-vdW-DF2": -2.183, "r²SCAN+rVV10": -2.19, "RPBE": -1.603}}, "agreement_between_methods": ["The barrier for hopping spans 0.096 eV among these 3 methods, or 29% of their mean size.", "The adsorption energy spans 0.587 eV among these 3 methods, or 29% of their mean size.", "They agree on the sign of each energy that more than one of them gives."], "rates_per_second": {"about": "At 25, 100, 250 and 400 °C, for crossing one copy of that saddle from the site that its barrier counts from, by transition-state theory with no tunnelling or recrossing. Every method takes rev-vdW-DF2's prefactors, which treat the adatom alone, on a held slab, as a quantum harmonic oscillator. The prefactors haven't been checked against measurements, and an error of 0.1 eV in a barrier changes a rate 49-fold at 25 °C and 5.6-fold at 400 °C.", "hopping, in the easiest direction": {"prefactor": "2.2e12, 2.2e12, 2.2e12, 2.2e12 (from vibrations of 2.4, 2.5 and 5.7 THz at the site, and 3.6 and 4.1 THz across the saddle)", "rev-vdW-DF2": "4.5e5, 9.9e6, 3.4e8, 2.4e9", "r²SCAN+rVV10": "1.1e7, 1.3e8, 2.1e9, 9.8e9", "RPBE": "1.9e7, 2.0e8, 2.8e9, 1.2e10", "fastest_over_slowest": "42, 20, 8.4, 5.2"}, "hopping, in any other direction": {"prefactor": "2.2e12, 2.2e12, 2.2e12, 2.2e12 (assumed to be that for hopping in the easiest direction, so these rates may be tenfold off or more)", "rev-vdW-DF2": "9.1e4, 2.8e6, 1.4e8, 1.2e9", "r²SCAN+rVV10": "1.2e6, 2.2e7, 6.0e8, 3.7e9", "RPBE": "4.5e6, 6.2e7, 1.2e9, 6.6e9", "fastest_over_slowest": "49, 22, 9.2, 5.6"}}, "routes_in_rev-vdW-DF2": {"barrier for hopping, in the easiest direction": "On the corrected potential the route has 2 moves, of 3.1 and 3.1 Å, and advances by (0.0, 6.2) Å.", "barrier for hopping, in any other direction": "On the corrected potential the route has 14 moves, of 3.1, 2.4, 0.8, 1.0, 1.0, 0.8, 2.4, 3.1, 2.4, 0.8, 1.0, 1.0, 0.8 and 2.4 Å, and advances by (12.4, 0.0) Å."}, "sites_and_saddles_in_rev-vdW-DF2": {"lowest site": {"nearest_neighbours_A": "1 N at 1.91, 2 Ta at 2.81, 2 Ta at 3.08", "height_over_the_clean_slab's_outermost_atom_A": 1.41, "most_displaced_atom_of_the_slab": "N, by 0.16 Å", "adatom's_Bader_charge_e": 0.15, "adatom's_Hirshfeld_moment_muB": 3.81, "cell's_moment_muB": 3.65, "change_in_the_work_function_eV": 0.14, "atoms_around_the_adatom_A": "Mn 0.00 0.00 0.00; N -0.21 0.00 -1.90; Ta 1.51 1.51 -1.82; Ta 1.51 -1.51 -1.82; Ta -1.82 -1.67 -1.85; Ta -1.82 1.67 -1.85; N 3.06 0.00 -1.52; N -0.15 3.13 -1.77; N -0.15 -3.13 -1.77; N -3.25 0.00 -1.61; Ta -0.01 0.00 -4.02"}, "saddle of the hop in the easiest direction": {"energy_over_the_lowest_site_eV": 0.396, "nearest_neighbours_A": "2 N at 2.60, 2 Ta at 2.70", "height_over_the_clean_slab's_outermost_atom_A": 1.71, "most_displaced_atom_of_the_slab": "Ta, by 0.07 Å", "adatom's_Bader_charge_e": 0.14, "adatom's_Hirshfeld_moment_muB": 4.36, "cell's_moment_muB": 4.17, "change_in_the_work_function_eV": 0.02, "adatom's_rough_share_of_the_motion_along_the_path": 0.97, "atoms_around_the_adatom_A": "Mn 0.00 0.00 0.00; N -0.02 1.58 -2.07; N 0.02 -1.58 -2.07; Ta 1.65 0.06 -2.13; Ta -1.66 -0.06 -2.13; N 3.09 -1.57 -1.86; N -3.09 1.56 -1.86; N 3.16 1.56 -1.77; N -3.16 -1.56 -1.77; Ta 1.63 3.04 -2.20; Ta -1.64 -3.04 -2.20"}, "saddle of the hop in another direction": {"energy_over_the_lowest_site_eV": 0.437, "nearest_neighbours_A": "1 N at 1.97, 1 N at 2.29, 2 Ta at 2.55", "height_over_the_clean_slab's_outermost_atom_A": 1.59, "most_displaced_atom_of_the_slab": "N, by 0.33 Å", "adatom's_Bader_charge_e": 0.35, "adatom's_Hirshfeld_moment_muB": 3.52, "cell's_moment_muB": 3.37, "change_in_the_work_function_eV": -0.03, "adatom's_rough_share_of_the_motion_along_the_path": 0.44, "atoms_around_the_adatom_A": "Mn 0.00 0.00 0.00; N -0.01 -1.51 -1.27; N 0.00 1.64 -1.60; Ta 1.54 0.02 -2.03; Ta -1.55 0.05 -2.03; Ta 1.43 -2.95 -2.06; Ta -1.44 -2.96 -2.07; N 3.12 -1.50 -1.93; N -3.14 -1.49 -1.90; N 3.09 1.62 -1.94; N -3.11 1.62 -1.94; Ta -1.48 3.17 -2.08; Ta 1.43 3.23 -2.07"}, "other site 1": {"energy_over_the_lowest_site_eV": 0.337, "nearest_neighbours_A": "1 N at 1.91, 2 Ta at 2.70", "height_over_the_clean_slab's_outermost_atom_A": 1.82, "most_displaced_atom_of_the_slab": "N, by 0.37 Å", "adatom's_Bader_charge_e": 0.23, "adatom's_Hirshfeld_moment_muB": 3.83, "cell's_moment_muB": 3.81, "change_in_the_work_function_eV": -0.01, "atoms_around_the_adatom_A": "Mn 0.00 0.00 0.00; N 1.18 0.00 -1.50; Ta -0.42 1.49 -2.21; Ta -0.42 -1.49 -2.21; N -2.13 0.00 -2.17; Ta 2.52 1.46 -2.30; Ta 2.52 -1.47 -2.30; N 1.07 3.10 -1.99; N 1.07 -3.11 -1.99"}, "other site 2": {"energy_over_the_lowest_site_eV": 0.354, "nearest_neighbours_A": "2 N at 1.98, 2 Ta at 2.51", "height_over_the_clean_slab's_outermost_atom_A": 1.55, "most_displaced_atom_of_the_slab": "N, by 0.52 Å", "adatom's_Bader_charge_e": 0.44, "adatom's_Hirshfeld_moment_muB": 3.12, "cell's_moment_muB": 2.85, "change_in_the_work_function_eV": -0.04, "atoms_around_the_adatom_A": "Mn 0.00 0.00 0.00; N -0.02 -1.60 -1.16; N 0.01 1.60 -1.17; Ta 1.53 0.01 -1.98; Ta -1.54 0.02 -1.98; Ta -1.44 -3.00 -2.00; Ta 1.43 3.01 -2.01; Ta 1.42 -3.03 -2.01; Ta -1.42 3.04 -2.01; N 3.10 -1.54 -1.85; N -3.11 -1.53 -1.88; N 3.11 1.55 -1.91; N -3.13 1.56 -1.88"}}, "in_the_other_searches": {"r²SCAN+rVV10": {"lowest site": {"nearest_neighbours_A": "1 N at 2.03, 1 Ta at 2.85, 1 Ta at 2.86, 1 Ta at 3.18, 1 Ta at 3.19", "size_of_the_adatom's_moment_muB": 4.53}, "saddle of the easiest hop": {"nearest_neighbours_A": "1 N at 2.60, 1 N at 2.62, 2 Ta at 2.74", "size_of_the_adatom's_moment_muB": 4.75}}, "RPBE": {"lowest site": {"nearest_neighbours_A": "1 N at 1.98, 2 Ta at 2.91, 2 Ta at 3.12", "size_of_the_adatom's_moment_muB": 4.2}, "saddle of the easiest hop": {"nearest_neighbours_A": "2 N at 2.72, 2 Ta at 2.78", "size_of_the_adatom's_moment_muB": 4.49}}}, "clean_surface": {"work_function_eV": {"rev-vdW-DF2": 3.69, "r²SCAN+rVV10": 3.33, "RPBE": 3.24}, "top_layer's_d_band_centre_from_the_Fermi_level_eV": {"rev-vdW-DF2": {"Ta": 0.46}}, "largest_Hirshfeld_moment_of_an_atom_muB": {"rev-vdW-DF2": 0.0, "r²SCAN+rVV10": 0.34, "RPBE": 0.0}}, "free_atom": {"moment_muB": {"rev-vdW-DF2": 5.0, "r²SCAN+rVV10": 5.0, "RPBE": 5.0}}, "notes_on_the_results": {"doubts": ["The clean slab is magnetic in r²SCAN+rVV10 (up to 0.34 μB on an atom), but not in rev-vdW-DF2 and RPBE. That magnetism may be an error of the functional, which its values then carry."]}, "run_times": ["r²SCAN+rVV10 relaxation of a clean slab (96 atoms): 7,028 s on 16 vCPUs (AMD EPYC).", "rev-vdW-DF2 relaxation of a clean slab, 2 runs (96 atoms): 578 to 790 s each on 16 vCPUs (AMD EPYC).", "search for sites and paths on the learned potential PET-OMat-S v1.0.0 (97 atoms): 394 s on 8 vCPUs (AMD EPYC).", "rev-vdW-DF2 single points that steer the search in the DFT code, 23 runs (97 atoms): 263 to 1,219 s each on 16 vCPUs (AMD EPYC, AMD EPYC 9755, Intel Xeon, Intel Xeon 6975P-C).", "search for sites and paths on the learned potential PET-OMat-S v1.0.0, corrected to the DFT points so far, 15 runs (97 atoms): 261 to 1,990 s each on 8 vCPUs (AMD EPYC, Intel Xeon).", "search for sites and paths on the learned potential PET-OMat-S v1.0.0, corrected to the DFT points so far, 10 runs (97 atoms): 187 to 558 s each on 16 vCPUs (AMD EPYC, Intel Xeon).", "rev-vdW-DF2 points that settle a minimum, and its search for lower states, in the DFT code, 4 runs (97 atoms): 1,457 to 8,415 s each on 16 vCPUs (AMD EPYC, Intel Xeon, Intel Xeon 6975P-C).", "rev-vdW-DF2 points that settle a saddle, and its search for lower states, in the DFT code, 9 runs (97 atoms): 1,192 to 6,543 s each on 16 vCPUs (AMD EPYC, AMD EPYC 9755, Intel Xeon).", "rev-vdW-DF2 points that settle a saddle, and its search for lower states, in the DFT code (97 atoms): 150 s on one H100.", "rev-vdW-DF2 single point of a clean slab, with the search for lower states, in the DFT code (96 atoms): 542 s on 16 vCPUs (AMD EPYC).", "rev-vdW-DF2 states of a free atom in the DFT code (1 atoms): 78 s on 8 vCPUs (Intel Xeon).", "rev-vdW-DF2 single points for the adatom's vibrations in the DFT code, 2 runs (97 atoms): 1,695 to 2,001 s each on 16 vCPUs (AMD EPYC 9755).", "r²SCAN+rVV10 single point of a clean slab, with the search for lower states, in the DFT code (96 atoms): 89 s on one H100.", "r²SCAN+rVV10 states of a free atom in the DFT code (1 atoms): 39 s on 8 vCPUs (AMD EPYC).", "r²SCAN+rVV10 points that settle a minimum, and its search for lower states, in the DFT code, 2 runs (97 atoms): 2,158 to 8,102 s each on 32 vCPUs (Intel Xeon).", "r²SCAN+rVV10 points that settle a saddle, and its search for lower states, in the DFT code, 3 runs (97 atoms): 1,892 to 5,374 s each on 32 vCPUs (AMD EPYC).", "r²SCAN+rVV10 single points that steer the search in the DFT code, 19 runs (97 atoms): 45 to 110 s each on one H100.", "r²SCAN+rVV10 points that settle a saddle, and its search for lower states, in the DFT code, 8 runs (97 atoms): 132 to 538 s each on one H100.", "r²SCAN+rVV10 points that settle a minimum, and its search for lower states, in the DFT code, 2 runs (97 atoms): 135 to 138 s each on one H100.", "RPBE relaxation of a clean slab, 2 runs (96 atoms): 728 to 980 s each on 16 vCPUs (AMD EPYC).", "RPBE single point of a clean slab, with the search for lower states, in the DFT code (96 atoms): 894 s on 16 vCPUs (AMD EPYC).", "RPBE states of a free atom in the DFT code (1 atoms): 37 s on 8 vCPUs (Intel Xeon).", "RPBE points that settle a minimum, and its search for lower states, in the DFT code, 2 runs (97 atoms): 2,063 to 3,311 s each on 16 vCPUs (AMD EPYC).", "RPBE points that settle a saddle, and its search for lower states, in the DFT code, 2 runs (97 atoms): 1,942 to 5,004 s each on 16 vCPUs (AMD EPYC, Intel Xeon).", "RPBE points that settle a saddle, and its search for lower states, in the DFT code, 11 runs (97 atoms): 93 to 282 s each on one H100.", "RPBE single points that steer the search in the DFT code, 18 runs (97 atoms): 19 to 48 s each on one H100.", "RPBE points that settle a minimum, and its search for lower states, in the DFT code, 2 runs (97 atoms): 68 to 156 s each on one H100."]}